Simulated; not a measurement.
{"formula": "Rh3ZnIn2", "space_group": "P4/mmm", "property": "electric field gradients and quadrupole couplings", "method": {"name": "r²SCAN", "program": "dft", "known_error": "In our tests on 74 crystals, 83 quadrupole couplings of various elements lay typically 10% from the measured ones, and within 25% four times in five, though small ones can be far off."}, "notes": ["The gradients are for atoms at rest. Vzz is the tensor's principal value of largest size. A coupling is the size of eQVzz/h, for the isotope's tabulated quadrupole moment Q (Stone, IAEA, INDC(NDS)-0833, 2021). A site's number counts its element's sites in the structure's order.", "Spin–orbit coupling is left out, which can move the gradients at and beside In. In our tests it moved some heavy elements' by next to nothing, and Bi's in Bi₂Se₃ by over half."], "caution": "Some of these results are doubtful; see the notes after them.", "structure": {"cell": {"a": 3.139, "c": 9.356}, "sites": [["Rh", "1a", 0, 0, 0], ["Rh", "2g", 0, 0, 0.3466], ["Zn", "1d", 0.5, 0.5, 0.5], ["In", "2h", 0.5, 0.5, 0.1767]], "relaxed_in": "r²SCAN", "starting_structure": "a calculated one from the Alexandria database"}, "values": {"sites": {"Rh1": {"Vzz_1e21_V_per_m2": 0.99, "asymmetry": 0.0}, "Rh2": {"Vzz_1e21_V_per_m2": -0.22, "asymmetry": 0.0}, "Zn": {"Vzz_1e21_V_per_m2": 0.34, "asymmetry": 0.0, "isotope": "67Zn", "quadrupole_coupling_size_MHz": 0.994, "highest_NQR_line_MHz": 0.298}, "In": {"Vzz_1e21_V_per_m2": -0.3, "asymmetry": 0.0, "Vzz_axis": "along c (towards a neighbouring Zn)", "isotope": "115In", "quadrupole_coupling_size_MHz": 5.58, "highest_NQR_line_MHz": 0.93}}}, "ground_state": {"method": "r²SCAN", "program": "dft", "energy_above_hull_meV_per_atom": 0, "magnetic_order": "none"}, "notes_on_the_results": {"notes": ["By Löwdin's projections, In's p orbital along the axis of Vzz holds 0.77 electrons, and the two across it 0.71 each on average. These counts move charge from anions to cations, so they compare only between sites with like neighbours, and to about 0.03 electron. In our tests an imbalance of under 0.2 electron followed the gradient poorly.", "At Rh1, Rh2 and Zn, a coarser mesh of k-points may change the gradient by up to a quarter, or by 0.04 × 10²¹ V/m² where it is small."]}, "run_times": {"this_property": ["r²SCAN single point with electric field gradients (6 atoms, 4,056 k-points): 11 s on 16 vCPUs (AMD EPYC).", "r²SCAN single point with electric field gradients (6 atoms, 1,960 k-points): 19 s on 4 vCPUs (AMD EPYC).", "r²SCAN single point (6 atoms, 968 k-points): 13 s on 4 vCPUs (AMD EPYC).", "Together these used 5.1 vCPU-minutes."]}}